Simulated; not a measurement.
{"formula": "SbAs", "space_group": "R3m", "property": "relaxed structure and ground state", "method": {"name": "HSEsol", "program": "dft", "in_general": "The crystal is relaxed with density functional theory in a plane-wave PAW code, using HSEsol, a hybrid of PBEsol with a quarter of exact exchange at short range, with spin. DFT starts from a learned potential's guess (PET-MAD or PET-OMat) where that lies near the starting structure, and from the starting structure too where the guess goes far. A few collinear magnetic orders are tried wherever a moment survives, and the relaxation keeps the starting symmetry unless such an order lowers it. All this is at 0 K, for perfectly ordered crystals, without zero-point energy, spin–orbit coupling, a Hubbard U or long-range dispersion forces. Here r²SCAN relaxes each crystal first and searches its magnetic orders. HSEsol then relaxes it again on a coarser k-mesh, and its energy is corrected to the usual mesh by the change that r²SCAN shows between the two. In HSE06, where we tested it, that leaves an error of about 2 meV per atom in an insulator, and up to 20 in a metal. Where both functionals give a crystal no moments and a gap of over 0.15 eV, and r²SCAN shows that the coarser mesh displaces its structure, that is corrected in the same way.", "caveats": ["HSEsol keeps HSE06's screening length, which HSE06's authors chose partly by its agreement with 13 solids' measured band gaps.", "SbAs is usually described with Sb and As sharing the one site of arsenic's structure. This is an ordered model of it, in R3m."]}, "notes": ["HSEsol began from r²SCAN's result, and ran on a coarser k-mesh. Its energy is corrected to the usual mesh by the change that r²SCAN shows between the two, which in a metal leaves it uncertain by 5 to 20 meV per atom."], "structure": {"cell": {"a": 4.017, "c": 10.788}, "sites": [["Sb", "3a", 0, 0, 0.232], ["As", "3a", 0, 0, 0.7708]], "relaxed_in": "HSEsol", "starting_structure": "a guess, made by ordering Sb and As on the sites of arsenic's structure, in the cell of an entry of the Crystallography Open Database", "before_relaxation": {"space_group": "R3m", "cell": {"a": 4.025, "c": 10.837}, "sites": [["Sb", "3a", 0, 0, 0.232], ["As", "3a", 0, 0, 0.768]]}}, "values": {"volume_Å3_per_atom": 25.13, "density_g_per_cm3": 6.5, "formation_energy_eV_per_atom": -0.009, "band_gap_eV": 0.0, "magnetic_order": "none"}, "notes_on_the_results": {"notes": ["Relaxed SbAs: space group R3m, 2 atoms in the primitive cell, 25.13 Å³ per atom, 6.50 g/cm³", "Neighbours: Sb has 6 As (3 at 2.70 and 3 at 3.21 Å). As has 6 Sb (3 at 2.70 and 3 at 3.21 Å).", "The strongest bonds, judged by their lengths, form layers, but the longer bonds between those, of which the shortest is Sb–As at 3.21 Å, add up to enough for the network to count as three-dimensional. They wouldn't if all were about 0.1 Å longer, so calling it three-dimensional says little about how firmly the layers hold.", "Formation energy: −0.009 eV per atom, from rhombohedral Sb (space group R-3m) and black As (space group Cmce; HSEsol puts this form 19 meV per atom lower than grey As).", "Magnetism: no moments.", "r²SCAN had relaxed the crystal to 26.72 Å³ per atom.", "Band gap (HSEsol): none, as the valence and conduction bands overlap, by at least 0.37 eV."]}, "run_times": {"this_calculation": ["The learned potential PET-MAD, first guess at the structure, which DFT may not use (2 atoms): 29 s on 4 vCPUs (AMD EPYC).", "r²SCAN single point, 5 runs (2 atoms): from 3 s (6×6×6 k-mesh, light settings) to 17 s (17×17×17 k-mesh) on 4 vCPUs (AMD EPYC), summing to 36 s.", "r²SCAN relaxation, 2 runs (2 atoms, 7 steps): 11 s (7×7×7 k-mesh) and 14 s (9×9×9 k-mesh) on 4 vCPUs (AMD EPYC).", "r²SCAN relaxation (2 atoms, 16×16×16 k-mesh, 5 steps): 7 s on 16 vCPUs (AMD EPYC).", "HSEsol relaxation (2 atoms, 800 k-points, 8 steps): 8.6 min on 16 vCPUs (Intel Xeon).", "Together these used 2.4 vCPU-hours."]}}